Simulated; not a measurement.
{"material": "amorphous SiO₂/largely crystalline HfO₂ with an oxide layer of Ac, at 3.6×10¹⁴ cations/cm²", "family": "thinner and thicker dipole layers between amorphous silica and largely crystalline hafnia", "design": {"dopant": "Ac", "codopant": null, "share": 50, "cations": 4}, "added_cations_1e14_per_cm2": {"Ac": 3.63}, "method": "Learned potentials made this structure. NEP89 quenched the two films, and PET-MAD relaxed them, and then, with every mass set to 25 u, melted the middle of the stack at 5000 K, held it at 3200 K for 4.5 ps, cooled it to 1400 K in 9 ps and then to 100 K, and relaxed it. r²SCAN at 500 eV (PAW, Γ point, dipole correction) then relaxed it for up to 12 steps, towards 0.12 eV/Å. Atoms tagged 0 stayed where the potentials put them, and those tagged 2 moved as one body. The undoped stacks' and crystalline oxides' values were calculated beforehand in the DFT code, with the same PAW files. A threshold shift is the vacuum step of a blank, which is the same stack with a layer of HfO₂, less this stack's. The blank's layer has as many cations as this one. What HSE06 adds to the blank is taken from a blank with eight. No cell was tested for whether bonds still join the silica to the hafnia.", "check_against_measurements": "At this dose the method failed its check. With La, Al and Y, mean shifts from the blank were 0.165 V off, where predicting no shift gives 0.166, though the three came out in the measured order. From the stack with no layer, which wasn't the check's zero, they were 0.05 V off. The measured values were interpolated or scaled from other doses, and the other elements and quantities are unchecked at this one. No measured shift was compared for Ac.", "limits": "There is no silicon channel, gate metal or fixed charge, and the layer was put at the interface by hand. The potentials have no explicit long-range electrostatics. PET-MAD's energies favour large dipoles more than r²SCAN's do, so it probably exaggerates differences between layers. The slab's free faces can set its gap. The melt's height is fixed by an assumed volume for each oxide, which the added thickness mostly repeats.", "note": "This is one small glass. Its step scatters from glass to glass by 0.6 to 1.2 V, depending on the layer, so only the mean of many is a prediction. A state's shares are as the DFT code divides it among the atoms, and another division would give other shares.", "zero_of_the_shifts": "The blank only adds HfO₂ to HfO₂, which should shift nothing, yet its vacuum step lies 0.21 ± 0.05 V from that of the stack with no layer, for an unknown cause. So the zero of these shifts is unsure by about that much, and those from the blank were mostly more negative than the measured ones.", "threshold_shift_of_all_cells_V": {"mean": -0.321, "standard_error": 0.074, "cells": 128, "mean_from_the_stack_with_no_layer": -0.108}, "r2SCAN": {"vacuum_step_hafnia_less_silica_eV": -2.003, "slab_gap_eV": 3.373, "highest_filled_state_shares": {"Si": 0.05, "O": 0.94, "Hf": 0.0, "Ac": 0.01}, "lowest_empty_state_shares": {"Si": 0.0, "O": 0.41, "Hf": 0.59, "Ac": 0.0}, "threshold_shift_V": 1.315, "largest_force_left_eV_per_angstrom": 0.097, "dopants": {"Ac": {"effective_coordination_number": 5.83, "oxygen_bond_angstrom": 2.544, "share_of_its_oxygens_on_Si": 0.72, "share_of_its_oxygens_on_Hf": 0.56}}, "Si_O_Si_bridges": 40, "oxygens_on_one_Si": 16, "O_O_bonds": 0}, "structure_from_the_learned_potentials": {"cell_angstrom": [10.5, 10.5, 28.0], "elements": "Si O O O O O O O O O Si O Si O O Si Si Si O O O O Si O O O O O Si O O Si O O O Si Si O O O O O O O O Si O Si O O Si Si Si O Si Si Si Si O O Si O O Si O O O Si O O Si O O O Hf Hf Hf O O Hf Hf O O O O Hf O O O Hf O O Hf O O O Hf O O Hf Hf Hf O Hf O O O O Hf O Hf O O O Hf Hf O O O O Hf O Hf O Hf O O O O Hf O O O O O O O Hf O O O O Hf Hf Ac Ac O Ac O O O Ac O O", "tags": "1011111110001011000010010010010011111100010010001011111110001100110001112112111111112222111212121212212112212222211121222121221212221121112112221111111111", "positions_angstrom": [[8.018, 2.45, 13.037], [1.604, 3.578, 8.626], [9.102, 1.514, 9.668], [0.592, 2.634, 10.86], [10.431, 5.072, 9.982], [7.874, 9.725, 9.949], [8.481, 3.73, 13.953], [5.573, 4.463, 10.376], [5.199, 9.409, 10.609], [5.848, 6.997, 8.989], [1.526, 3.075, 7.093], [8.261, 9.441, 5.362], [10.052, 1.439, 10.96], [1.726, 1.472, 7.027], [0.61, 7.791, 10.142], [1.014, 8.52, 15.603], [8.939, 3.014, 6.008], [4.393, 4.19, 7.035], [9.164, 0.213, 7.485], [5.529, 4.785, 5.976], [2.9, 10.482, 10.473], [5.599, 0.946, 6.19], [9.341, 0.075, 5.867], [2.234, 8.742, 12.252], [7.541, 5.536, 7.546], [2.897, 3.779, 6.429], [0.694, 6.954, 15.177], [0.413, 10.182, 5.605], [8.28, 0.438, 8.805], [2.331, 9.438, 15.207], [4.138, 5.215, 8.268], [7.196, 8.347, 5.994], [2.224, 4.59, 11.09], [6.922, 7.662, 11.534], [0.295, 10.488, 10.999], [1.749, 10.147, 11.637], [1.52, 8.089, 8.757], [4.509, 0.86, 17.28], [1.435, 9.415, 7.845], [3.192, 10.084, 5.957], [8.231, 4.339, 5.304], [6.776, 10.002, 12.525], [5.116, 2.912, 7.73], [6.744, 0.899, 8.52], [8.667, 6.824, 9.477], [7.1, 5.345, 5.986], [7.702, 2.66, 7.031], [7.386, 6.855, 8.49], [3.078, 8.172, 9.215], [7.171, 6.848, 5.306], [1.149, 3.968, 10.131], [4.861, 5.782, 9.634], [3.92, 3.42, 14.347], [6.94, 2.922, 11.943], [3.929, 9.526, 9.592], [10.255, 6.553, 9.401], [6.784, 9.247, 11.083], [1.708, 10.411, 6.589], [7.702, 8.119, 7.523], [9.097, 1.572, 5.216], [6.285, 6.994, 12.888], [3.491, 4.988, 14.489], [4.488, 10.1, 8.186], [6.295, 1.896, 7.328], [0.702, 6.832, 8.032], [1.849, 0.598, 12.969], [5.653, 8.899, 6.012], [4.717, 10.113, 6.577], [10.487, 3.394, 6.519], [4.532, 3.274, 12.788], [5.741, 4.023, 11.933], [4.123, 6.478, 10.843], [4.963, 6.189, 22.784], [1.686, 6.182, 18.927], [5.251, 9.407, 17.365], [6.402, 9.692, 21.257], [1.357, 0.84, 14.941], [9.241, 2.513, 18.515], [1.682, 1.154, 16.997], [0.402, 2.735, 17.398], [2.515, 8.166, 18.669], [2.788, 2.28, 14.669], [9.611, 4.357, 16.814], [6.703, 2.798, 19.108], [2.521, 6.191, 22.733], [1.152, 2.692, 21.252], [10.214, 9.691, 22.784], [5.287, 0.942, 20.966], [4.027, 7.74, 17.262], [8.268, 2.873, 15.717], [6.868, 6.126, 19.1], [0.036, 7.942, 20.969], [2.883, 4.322, 18.721], [5.288, 7.94, 20.97], [1.058, 8.091, 17.212], [0.037, 4.442, 20.968], [2.874, 0.857, 18.667], [2.521, 2.692, 22.725], [6.588, 9.732, 19.057], [9.068, 4.44, 22.361], [6.405, 2.691, 21.262], [8.046, 4.547, 18.605], [10.214, 6.191, 22.783], [8.009, 7.997, 18.641], [3.904, 9.615, 18.94], [5.287, 4.44, 20.969], [2.563, 0.939, 20.77], [6.131, 5.362, 12.799], [1.153, 6.192, 21.258], [2.522, 9.695, 22.73], [3.815, 4.439, 22.358], [7.772, 2.694, 22.74], [7.815, 4.437, 20.777], [7.06, 4.156, 16.885], [5.404, 2.704, 17.439], [0.423, 6.026, 17.065], [7.815, 0.946, 20.777], [10.398, 9.628, 15.162], [7.814, 7.941, 20.776], [4.962, 9.69, 22.781], [3.815, 0.939, 22.355], [9.32, 6.414, 18.267], [6.402, 6.19, 21.259], [1.451, 2.705, 19.142], [3.816, 7.94, 22.359], [7.772, 9.694, 22.73], [9.042, 9.696, 18.278], [2.565, 4.443, 20.771], [1.439, 9.789, 19.187], [9.067, 7.94, 22.36], [10.216, 2.69, 22.781], [0.036, 0.94, 20.966], [4.487, 4.678, 17.659], [3.944, 2.606, 18.932], [4.963, 2.688, 22.784], [10.136, 1.937, 15.63], [1.639, 4.362, 17.09], [8.039, 0.844, 18.681], [7.772, 6.192, 22.732], [7.227, 1.38, 16.907], [4.803, 7.572, 13.349], [2.565, 7.941, 20.775], [1.152, 9.691, 21.256], [9.068, 0.941, 22.36], [2.594, 6.369, 12.504], [4.338, 9.969, 13.398], [9.209, 1.606, 12.336], [5.373, 6.065, 15.87], [7.196, 7.286, 14.195], [5.521, 9.689, 15.377], [5.142, 3.202, 15.422], [7.862, 9.536, 14.796], [6.908, 8.097, 17.0], [7.524, 1.511, 14.29]]}, "structure_after_r2SCAN": {"cell_angstrom": [10.5, 10.5, 28.0], "elements": "Si O O O O O O O O O Si O Si O O Si Si Si O O O O Si O O O O O Si O O Si O O O Si Si O O O O O O O O Si O Si O O Si Si Si O Si Si Si Si O O Si O O Si O O O Si O O Si O O O Hf Hf Hf O O Hf Hf O O O O Hf O O O Hf O O Hf O O O Hf O O Hf Hf Hf O Hf O O O O Hf O Hf O O O Hf Hf O O O O Hf O Hf O Hf O O O O Hf O O O O O O O Hf O O O O Hf Hf Ac Ac O Ac O O O Ac O O", "tags": "1011111110001011000010010010010011111100010010001011111110001100110001112112111111112222111212121212212112212222211121222121221212221121112112221111111111", "positions_angstrom": [[8.389, 2.715, 12.924], [1.604, 3.578, 8.626], [9.133, 1.495, 9.671], [0.644, 2.668, 10.829], [10.437, 5.076, 9.966], [7.977, 9.682, 9.82], [9.09, 3.996, 13.664], [5.796, 4.546, 10.271], [5.287, 9.442, 10.562], [5.848, 6.997, 8.989], [1.526, 3.075, 7.093], [8.261, 9.441, 5.362], [10.159, 1.437, 10.904], [1.726, 1.472, 7.027], [0.609, 7.802, 10.17], [1.531, 8.99, 15.479], [8.939, 3.014, 6.008], [4.393, 4.19, 7.035], [9.164, 0.213, 7.485], [5.529, 4.785, 5.976], [3.036, 10.599, 10.451], [5.599, 0.946, 6.19], [9.341, 0.075, 5.867], [2.386, 8.95, 12.328], [7.541, 5.536, 7.546], [2.897, 3.779, 6.429], [1.248, 7.416, 15.047], [0.413, 10.182, 5.605], [8.28, 0.438, 8.805], [2.836, 9.908, 15.11], [4.138, 5.215, 8.268], [7.196, 8.347, 5.994], [2.238, 4.672, 11.091], [7.116, 7.778, 11.378], [0.446, 10.517, 10.992], [1.918, 10.324, 11.65], [1.528, 8.115, 8.794], [5.187, 1.391, 17.126], [1.435, 9.415, 7.845], [3.192, 10.084, 5.957], [8.231, 4.339, 5.304], [6.983, 10.187, 12.324], [5.116, 2.912, 7.73], [6.744, 0.899, 8.52], [8.692, 6.818, 9.441], [7.1, 5.345, 5.986], [7.702, 2.66, 7.031], [7.386, 6.855, 8.49], [3.075, 8.214, 9.297], [7.171, 6.848, 5.306], [1.189, 4.018, 10.128], [4.902, 5.78, 9.612], [4.385, 3.769, 14.269], [7.325, 3.17, 11.819], [3.973, 9.553, 9.6], [10.279, 6.56, 9.402], [6.888, 9.327, 10.958], [1.708, 10.411, 6.589], [7.702, 8.119, 7.523], [9.097, 1.572, 5.216], [6.575, 7.181, 12.774], [3.873, 5.3, 14.397], [4.488, 10.1, 8.186], [6.295, 1.896, 7.328], [0.752, 6.844, 8.056], [2.082, 0.916, 12.856], [5.653, 8.899, 6.012], [4.717, 10.113, 6.577], [10.487, 3.394, 6.519], [4.923, 3.502, 12.721], [6.088, 4.228, 11.83], [4.225, 6.457, 10.858], [5.719, 6.775, 22.615], [2.37, 6.729, 18.798], [5.925, 9.937, 17.183], [7.158, 10.278, 21.089], [1.809, 1.271, 14.837], [9.932, 3.069, 18.405], [2.271, 1.665, 16.881], [1.05, 3.274, 17.25], [3.188, 8.714, 18.496], [3.288, 2.598, 14.552], [10.245, 4.892, 16.667], [7.394, 3.398, 18.965], [3.277, 6.777, 22.564], [1.907, 3.278, 21.083], [10.969, 10.277, 22.615], [6.043, 1.528, 20.797], [4.675, 8.277, 17.123], [8.858, 3.355, 15.526], [7.56, 6.713, 18.943], [0.792, 8.528, 20.801], [3.549, 4.87, 18.56], [6.044, 8.526, 20.802], [1.682, 8.579, 17.079], [0.793, 5.028, 20.799], [3.555, 1.4, 18.479], [3.277, 3.278, 22.557], [7.299, 10.298, 18.911], [9.823, 5.026, 22.192], [7.16, 3.277, 21.094], [8.689, 5.112, 18.401], [10.969, 6.777, 22.615], [8.711, 8.583, 18.457], [4.585, 10.161, 18.764], [6.043, 5.026, 20.801], [3.319, 1.525, 20.602], [6.508, 5.553, 12.687], [1.908, 6.778, 21.089], [3.277, 10.281, 22.562], [4.571, 5.025, 22.19], [8.528, 3.28, 22.571], [8.571, 5.023, 20.608], [7.693, 4.677, 16.679], [6.067, 3.239, 17.302], [1.064, 6.533, 16.941], [8.571, 1.532, 20.608], [10.866, 10.053, 15.094], [8.57, 8.527, 20.607], [5.718, 10.276, 22.613], [4.571, 1.525, 22.187], [9.981, 6.962, 18.118], [7.157, 6.776, 21.091], [2.134, 3.275, 18.983], [4.572, 8.526, 22.191], [8.528, 10.28, 22.562], [9.776, 10.26, 18.192], [3.321, 5.029, 20.603], [2.139, 10.35, 19.023], [9.822, 8.526, 22.191], [10.971, 3.276, 22.612], [0.792, 1.526, 20.797], [5.177, 5.23, 17.585], [4.611, 3.144, 18.768], [5.718, 3.274, 22.616], [10.703, 2.442, 15.516], [2.297, 4.896, 16.936], [8.751, 1.392, 18.524], [8.528, 6.778, 22.564], [7.876, 1.936, 16.809], [5.119, 7.752, 13.293], [3.32, 8.527, 20.607], [1.908, 10.277, 21.087], [9.823, 1.527, 22.192], [2.678, 6.491, 12.513], [4.621, 10.209, 13.254], [9.369, 1.564, 12.318], [5.836, 6.546, 15.672], [7.573, 7.545, 14.007], [6.018, 10.079, 15.19], [5.624, 3.681, 15.339], [8.319, 9.892, 14.429], [7.628, 8.712, 16.808], [7.875, 1.964, 14.28]]}, "run_times": ["melt and quench of 2 cells with the learned potential PET-MAD, 64 runs (154 atoms): 1,925 to 4,629 s each on 4 vCPUs (AMD EPYC, Intel Xeon).", "r²SCAN relaxation, 128 runs (154 atoms): 229 to 1,231 s each on 16 vCPUs (AMD EPYC, Intel Xeon).", "HSE06 single point, 4 runs (154 atoms): 626 to 1,275 s each on 16 vCPUs (AMD EPYC)."]}